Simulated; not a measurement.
{"formula": "Hg2Mn3O8", "space_group": "C2/m", "property": "lattice thermal conductivity", "of": {"temperature_K": 300}, "method": {"name": "the phonons' Boltzmann equation with three-phonon, four-phonon and isotope scattering but none by spins, and wave-like tunnelling between branches, on forces from r²SCAN+U", "program": "The DFT code, phono3py 4.13 and FourPhonon 1.3, with our own scripts for the force constants", "known_error": "In our test of r²SCAN near 300 K on 44 crystals that are bonded in three dimensions, it lay typically 13% above single crystals' measured values and 50% above polycrystals', and one in ten was off by a factor of 2. None of those was a metal or a magnet, or held hydrogen."}, "notes": ["The crystal is taken as perfectly ordered, and any mixing of its elements on one kind of site, as in a solid solution, would usually lower the conductivity, and greatly if their masses differ widely.", "The conductivity is a mean over directions, for the perfect lattice as it is at 0 K, whether or not that survives to this temperature.", "The force constants were fitted to the forces in 54 randomly displaced supercells, with Born charges found by perturbation theory with PBEsol+U, on the crystal as relaxed in that, with a U of 3.9 eV on Mn.", "The forces are those of the antiferromagnetic state that was calculated, at 0 K. Heat that the spins carry is left out, and so is their scattering of phonons. That scattering would lower the lattice's part, above all where the spins are disordered. In our test at 300 K, MnF₂, MnO and MnTe, and NiO and Fe₂O₃ with a U, came out at 0.7 to 1.4 times their measured conductivities, but Cr₂O₃ at 3.4 times.", "The strongest bonds set the cubic forces' share, which says little of a loosely held atom.", "The carriers' medians are weighted by the heat that each mode carries, and that of the free path needn't be the product of the other two. These medians follow whichever modes still carry the heat, so more scattering can raise them.", "Branches are counted from the lowest at each wavevector.", "The phonons' mesh has 630 wavevectors, and a listed mode's share of the heat is that of all its equivalent wavevectors together. The modes nearest Γ also stand for the longer waves that the mesh misses, so their shares, and those of the lowest frequencies, depend on the mesh.", "Tunnelling between branches is in the conductivity, and is left out of the shares of the heat and of the medians.", "An element's sites are numbered in the order in which the structure lists them.", "The heat capacity and the diffusivity too are the vibrations' alone.", "Wavevectors q are in the reciprocal axes of the conventional cell.", "The values leave out spin–orbit coupling.", "The remaining notes are on the crystal's structure and ground state.", "In our tests on oxides, the gap in r²SCAN with a U missed measured ones by 0.5 eV on average, and was about as often too wide as too narrow.", "r²SCAN+U can choose the wrong magnetic order, or give one to a crystal that really has none."], "structure": {"cell": {"a": 10.989, "b": 5.832, "c": 4.979, "beta": 107.33}, "sites": [["Hg", "4i", 0.278, 0, 0.8384], ["Mn", "2a", 0, 0, 0], ["Mn", "4h", 0, 0.2569, 0.5], ["O", "4i", 0.0936, 0, 0.3927], ["O", "4i", 0.3998, 0, 0.5528], ["O", "8j", 0.0992, 0.2222, 0.8809]], "relaxed_in": "r²SCAN+U (U = 1.7 eV on Mn)", "starting_structure": "a calculated one, made by putting other elements into a structure from the Materials Project or the Crystallography Open Database and relaxing it with the learned potential PET-OMat"}, "values": {"conductivity_W_per_m_K": 5.4, "conductivity_by_axis_W_per_m_K": {"a": 4.7, "b": 4.8, "c": 7.1}, "principal_conductivities_W_per_m_K": [4.0, 4.8, 7.2], "isotopically_pure_conductivity_W_per_m_K": 5.4, "conductivity_in_100_nm_grains_W_per_m_K": 3.8, "conductivity_by_axis_within_one_100_nm_grain_W_per_m_K": {"a": 2.8, "b": 3.8, "c": 5.3}, "frequency_below_which_heat_is_carried_in_100_nm_grains_cm-1": {"50%": 89, "90%": 355}, "percent_of_heat_by_the_lowest_three_branches_in_100_nm_grains": 47, "lattice_thermal_diffusivity_mm2_per_s": 2.0, "isochoric_heat_capacity_MJ_per_m3_K": 2.66, "heat_carriers": {"median_free_path_nm": 24, "median_speed_km_per_s": 2.5, "median_lifetime_ps": 11, "percent_of_heat_capacity_that_carries_half_the_heat": 1.4}, "frequency_below_which_heat_is_carried_cm-1": {"50%": 56, "90%": 307}, "percent_of_heat_by_frequency_cm-1": {"0 to 50": 44, "50 to 100": 20, "100 to 150": 6, "150 to 200": 8, "200 to 250": 7, "250 to 300": 4, "300 to 350": 3, "350 to 400": 2, "400 to 450": 1, "over 450": 4}, "percent_of_heat_by_branch": {"1": 16, "2": 23, "3": 23, "4": 2, "5": 1, "6": 1, "7 to 39": 35}, "modes_that_carry_the_most_heat": [{"branch": 3, "at": "q = (1/5, 0, 0)", "equivalent_wavevectors": 2, "frequency_cm-1": 33, "speed_km_per_s": 5.2, "lifetime_ps": 69, "percent_of_heat": 4.6}, {"branch": 3, "at": "q = (0, 0, 1/9)", "equivalent_wavevectors": 2, "frequency_cm-1": 42, "speed_km_per_s": 4.8, "lifetime_ps": 42, "percent_of_heat": 3.1}, {"branch": 2, "at": "q = (1/5, 1/7, 0)", "equivalent_wavevectors": 4, "frequency_cm-1": 29, "speed_km_per_s": 3.0, "lifetime_ps": 50, "percent_of_heat": 2.4}, {"branch": 3, "at": "q = (1/5, 0, −1/9)", "equivalent_wavevectors": 2, "frequency_cm-1": 46, "speed_km_per_s": 4.9, "lifetime_ps": 33, "percent_of_heat": 2.4}, {"branch": 2, "at": "q = (1/5, 0, −1/9)", "equivalent_wavevectors": 2, "frequency_cm-1": 23, "speed_km_per_s": 2.9, "lifetime_ps": 87, "percent_of_heat": 2.2}, {"branch": 3, "at": "q = (0, 1/7, 0)", "equivalent_wavevectors": 2, "frequency_cm-1": 43, "speed_km_per_s": 4.0, "lifetime_ps": 33, "percent_of_heat": 1.9}, {"branch": 1, "at": "q = (1/5, 0, −1/9)", "equivalent_wavevectors": 2, "frequency_cm-1": 22, "speed_km_per_s": 2.6, "lifetime_ps": 88, "percent_of_heat": 1.8}, {"branch": 2, "at": "q = (0, 1/7, 0)", "equivalent_wavevectors": 2, "frequency_cm-1": 23, "speed_km_per_s": 2.8, "lifetime_ps": 60, "percent_of_heat": 1.7}], "heat_capacity_weighted_anharmonic_linewidth_percent_of_frequency": 1.5, "cubic_forces_at_classical_thermal_displacements_percent_of_harmonic": 14, "four_phonon_percent_of_heat_carrying_phonons_scattering": 7, "tunnelling_percent_of_conductivity": 6}, "ground_state": {"method": "r²SCAN+U", "program": "dft", "energy_above_hull_meV_per_atom": 0, "magnetic_order": "antiferromagnetic"}, "notes_on_the_results": {"notes": ["The direction of the lowest principal value lies 12° from the normal to b and c.", "The conductivity would be 7% higher without four-phonon scattering, and 1% lower in the relaxation-time approximation.", "Our own correction for the longest sound waves, which phono3py's mesh samples poorly, gives 12% of the conductivity.", "The grains' walls are taken to scatter every phonon. The conductivity in grains includes 0.31 W/(m K) of tunnelling, which was calculated again with the walls' scattering added to the modes' widths. The values by axis within one grain include tunnelling.", "Tunnelling isn't calculated again for the mean values without four-phonon scattering and with one isotope of each element, but is held at 0.30 W/(m K).", "By the fitted force constants, the lowest optical mode at Γ is 85 cm⁻¹, moving the atoms mostly along c, with 100% of its kinetic energy on Hg; and the lowest mode of the waves that double the cell, at the zone-boundary point q = (1, 0, 0), is 36 cm⁻¹, moving the atoms mostly along b, with 49% of its kinetic energy on Mn (32% on Mn2 and 17% on Mn1), 35% on O (16% on O3) and 16% on Hg. Under 40 cm⁻¹ the fit can be off by tens of cm⁻¹, and can hide a weak instability. A mode can be low because its atoms are heavy, so these shares needn't show which atom is held most loosely.", "A separate calculation of its harmonic spectrum, by frozen waves, found no imaginary mode at its own wavevectors."]}, "run_times": {"this_property": ["Drawing of randomly displaced supercells: 2 s on 4 vCPUs (AMD EPYC).", "r²SCAN+U single point, 58 runs (spin-polarised): from 44 s (78 atoms, 12 k-points) to 6.2 min (104 atoms, 12 k-points) on 16 vCPUs (Intel Xeon), summing to 1.8 h.", "PBEsol+U single point (26 atoms, 36 k-points, spin-polarised): 25 s on 4 vCPUs (Intel Xeon).", "PBEsol+U single point (26 atoms, 140 k-points, spin-polarised): 43 s on 16 vCPUs (Intel Xeon).", "PBEsol+U relaxation (26 atoms, 36 k-points, spin-polarised, 6 steps): 9 s on 16 vCPUs (Intel Xeon).", "PBEsol+U single point with band energies, 3 runs (26 atoms, 140 k-points, spin-polarised): from 23 s (bands at 22 k-points) to 41 s (bands at 48 k-points) on 16 vCPUs (Intel Xeon), summing to 98 s.", "PBEsol+U DFPT permittivity and Born charges with their ground state (26 atoms, 72 k-points, further k-points of its own for the field's response, spin-polarised): 89 s on 16 vCPUs (Intel Xeon).", "phono3py and FourPhonon, phonon Boltzmann transport with three-phonon scattering and randomly sampled four-phonon processes, after a fit of force constants to given forces (13 atoms, 630 three-phonon q-points): 6.4 min on 16 vCPUs (AMD EPYC).", "Together these used 32 vCPU-hours."]}}